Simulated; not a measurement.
{"formula": "Mg2HfZrN4", "space_group": "P2/m", "property": "Seebeck coefficient against doping and temperature", "of": {"carriers": "holes"}, "method": {"name": "Boltzmann equation at a constant relaxation time, on HSE06's bands with spin–orbit coupling, as our own script fitted them to its levels and r²SCAN's", "program": "The DFT code and BoltzTraP2 26.3.1", "known_error": "In our only tests with gaps over 1 eV in r²SCAN, on three oxides and TiCoSb, whose gaps reach 2.2 eV, it fell short of all 14 measured coefficients, typically by a third."}, "notes": ["BoltzTraP2 interpolated the bands from 624 k-points that symmetry leaves distinct, and misses further points near the edges by about 1 meV.", "Each mass is that of one parabolic band with as many holes and the same conductivity or Seebeck coefficient.", "The values without an axis are for grains of all orientations side by side. In so low a symmetry the axes are the conductivity's principal ones, which are found anew at each doping and temperature.", "While one sign of carrier conducts, the coefficient depends on how the relaxation time changes with energy, and not on its length. The second set of values has scattering in proportion to the density of states, which in doped crystals missed measurements by more, nearly always falling short, and sometimes had the wrong sign.", "Doping only moves the Fermi level in the static crystal's bands, which is crude at 10²¹ per cm³. Phonon drag and polarons are left out, and whether the crystal can be so doped or so heated isn't calculated.", "The remaining notes are on the crystal's structure and ground state.", "The gap in r²SCAN is typically 20 to 30% too narrow, by our tests."], "caution": "Some of these results are doubtful; see the notes after them.", "values": {"net_doping_per_cm3": [1e+18, 1e+19, 1e+20, 1e+21], "seebeck_coefficient_microvolt_per_K": {"300 K": [563, 372, 213, 76], "600 K": [697, 499, 306, 133], "900 K": [754, 556, 359, 174]}, "seebeck_coefficient_with_scattering_by_density_of_states_microvolt_per_K": {"300 K": [411, 220, 79, 58], "600 K": [576, 380, 203, 96], "900 K": [664, 467, 278, 126]}, "seebeck_coefficient_by_axis_microvolt_per_K": {"best conducting": {"300 K": [531, 340, 253, 65], "600 K": [707, 508, 309, 115], "900 K": [742, 544, 346, 151]}, "second": {"300 K": [533, 342, 189, 84], "600 K": [690, 494, 305, 145], "900 K": [762, 565, 369, 189]}, "third": {"300 K": [646, 449, 190, 84], "600 K": [691, 493, 304, 144], "900 K": [759, 562, 366, 185]}}, "conductivity_over_relaxation_time_1e18_per_ohm_m_s": {"300 K": [0.034, 0.33, 3.0, 26], "600 K": [0.028, 0.28, 2.8, 26], "900 K": [0.027, 0.27, 2.7, 26]}, "conductivity_over_relaxation_time_by_axis_1e18_per_ohm_m_s": {"best conducting": {"300 K": [0.037, 0.36, 3.3, 34], "600 K": [0.032, 0.32, 3.3, 31], "900 K": [0.031, 0.3, 3.0, 28]}, "second": {"300 K": [0.036, 0.35, 2.9, 22], "600 K": [0.026, 0.26, 2.5, 24], "900 K": [0.025, 0.25, 2.5, 25]}, "third": {"300 K": [0.028, 0.28, 2.9, 22], "600 K": [0.026, 0.26, 2.5, 24], "900 K": [0.025, 0.25, 2.4, 24]}}, "fermi_level_below_the_valence_band_top_eV": {"300 K": [-0.09, -0.02, 0.05, 0.17], "600 K": [-0.26, -0.14, -0.01, 0.15], "900 K": [-0.45, -0.28, -0.09, 0.13]}, "conductivity_mass_in_electron_masses": {"300 K": [0.83, 0.85, 0.94, 1.1], "600 K": [1.0, 1.0, 1.0, 1.1], "900 K": [1.1, 1.1, 1.1, 1.1]}, "seebeck_mass_in_electron_masses": {"300 K": [1.7, 1.8, 2.3, 2.6], "600 K": [2.4, 2.4, 2.5, 2.6], "900 K": [2.5, 2.5, 2.5, 2.5]}, "highest_power_factor_over_relaxation_time_1e10_W_per_m_K2_s": {"300 K": 17, "600 K": 46, "900 K": 78}, "doping_at_that_power_factor_per_cm3": {"300 K": 3e+20, "600 K": 9e+20, "900 K": 1e+21}, "seebeck_coefficient_at_that_power_factor_microvolt_per_K": {"300 K": 136, "600 K": 138, "900 K": 174}, "gap_of_these_bands_eV": 2.05}, "structure": {"cell": {"a": 5.445, "b": 3.197, "c": 5.538, "beta": 109.82}, "sites": [["Mg", "1a", 0, 0, 0], ["Mg", "1f", 0, 0.5, 0.5], ["Hf", "1e", 0.5, 0.5, 0], ["Zr", "1g", 0.5, 0, 0.5], ["N", "2m", 0.2625, 0, 0.7561], ["N", "2n", 0.2623, 0.5, 0.2521]], "relaxed_in": "r²SCAN", "starting_structure": "a calculated one from the Alexandria database"}, "ground_state": {"method": "r²SCAN", "program": "dft", "energy_above_hull_meV_per_atom": 13, "magnetic_order": "none"}, "notes_on_the_results": {"notes": ["The bands are r²SCAN's, corrected by a fit to HSE06's own levels at 63 k-points. Near the edges the fit misses a point that is left out of it by about 2 meV, on average.", "The bands have a gap of 2.05 eV, against a gap of 1.46 eV in r²SCAN with spin–orbit coupling.", "Within 0.3 eV of their top, the valence bands have maxima at Γ (one valley), at Γ (one valley, 0.06 eV lower), at a point near k = (0, 0.13, 0) (2 valleys, 0.07 eV lower), at a point near k = (0.07, 0.06, −0.19) (4 valleys, 0.07 eV lower) and further off at other points. Here k is in the reciprocal axes of the conventional cell. Valleys with a barrier of under 15 meV between them count as one.", "The highest power factor is sought among the dopings of 10¹⁷ to 10²¹ per cm³ that give the coefficient the carriers' own sign, and leave the Fermi level within 0.5 eV of the gap. At 900 K it is still rising at one of those limits."]}, "run_times": {"this_property": ["r²SCAN+SOC single point with band energies, 7 runs (8 atoms, 96 k-points): from 7 s (bands at 28 k-points) to 38 s (bands at 114 k-points) on 16 vCPUs, summing to 1.7 min.", "r²SCAN+SOC single point with band energies (8 atoms, 96 k-points, bands at 4 k-points): 22 s on 4 vCPUs (Intel Xeon).", "Gaussian-process model of a hybrid's correction to the bands, 3 runs: 1 to 2 s each on 4 vCPUs, summing to 4 s.", "HSE06+SOC single point with band energies, 2 runs (8 atoms, 54 k-points, light settings): 24 s (bands at 19 k-points) and 29 s (bands at 24 k-points) on 16 vCPUs (AMD EPYC).", "BoltzTraP2, band interpolation and Boltzmann transport (8 atoms, 6 bands, 624 irreducible k-points): 9 s on 4 vCPUs (Intel Xeon).", "BoltzTraP2, band interpolation and search for valleys (8 atoms, 6 bands, 624 irreducible k-points): 7 s on 4 vCPUs (Intel Xeon).", "Together these used 44 vCPU-minutes."]}}